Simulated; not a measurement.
{"formula": "Hf2MnIr", "space_group": "P4/mmm", "property": "electric field gradients and quadrupole couplings", "method": {"name": "r²SCAN", "program": "dft", "known_error": "These runs use's own PAW data, which differ from the ground state's."}, "notes": ["The gradients are for atoms at rest. Vzz is the tensor's principal value of largest size. A coupling is the size of eQVzz/h, for the isotope's tabulated quadrupole moment Q (Stone, IAEA, INDC(NDS)-0833, 2021).", "Spin–orbit coupling is left out, which can move the gradients at and beside Hf and Ir. In our tests it moved some heavy elements' by next to nothing, and Bi's in Bi₂Se₃ by over half."], "caution": "Some of these results are doubtful; see the notes after them.", "structure": {"cell": {"a": 3.198, "c": 6.406}, "sites": [["Hf", "2g", 0, 0, 0.2373], ["Mn", "1c", 0.5, 0.5, 0], ["Ir", "1d", 0.5, 0.5, 0.5]], "relaxed_in": "r²SCAN", "starting_structure": "a calculated one from the Open Quantum Materials Database"}, "values": {"sites": {"Hf": {"Vzz_1e21_V_per_m2": 0.87, "asymmetry": 0.0, "isotope": "177Hf", "quadrupole_coupling_size_MHz": 71.3, "highest_NQR_line_MHz": 15.3}, "Mn": {"Vzz_1e21_V_per_m2": 3.48, "asymmetry": 0.0, "isotope": "55Mn", "quadrupole_coupling_size_MHz": 27.8, "highest_NQR_line_MHz": 8.34}, "Ir": {"Vzz_1e21_V_per_m2": -19.7, "asymmetry": 0.0, "Vzz_axis": "along c", "isotope": "191Ir", "quadrupole_coupling_size_MHz": 389, "highest_NQR_line_MHz": 194}}}, "ground_state": {"method": "r²SCAN", "program": "dft", "energy_above_hull_meV_per_atom": null, "magnetic_order": "none"}, "notes_on_the_results": {"notes": ["By Löwdin's projections in the DFT code, Ir's d orbitals hold 7.99 electrons, and dxy + dx²−y² − (dxz + dyz)/2 − dz² is +0.05, with z along the axis of Vzz. These counts move charge from anions to cations, so they compare only between sites with like neighbours, and to about 0.03 electron. A positive imbalance makes Vzz more positive, but uneven p orbitals, which aren't counted, often outweigh it.", "The gradient at Ir is less sure than the known error says.", "At Hf and Mn, a coarser mesh of k-points may change the gradient by up to a quarter, or by 0.04 × 10²¹ V/m² where it is small.", "The remaining notes are on the crystal's structure and ground state.", "We don't give the energy above the hull, which is in doubt."]}, "run_times": {"this_property": ["r²SCAN single point with electric field gradients (4 atoms, 15,000 k-points): 1.9 min on 4 vCPUs (Intel Xeon).", "r²SCAN single point with electric field gradients on a coarser k-mesh as a check (4 atoms, 5,832 k-points): 41 s on 4 vCPUs (Intel Xeon).", "r²SCAN single point (4 atoms, 3,150 k-points): 37 s on 4 vCPUs (Intel Xeon).", "Together these used 13 vCPU-minutes."]}}